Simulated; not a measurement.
{"formula": "Ba3GeO", "space_group": "I4/mcm", "property": "shifts of the vibrations at Γ with pressure", "method": {"name": "harmonic modes at Γ, from force constants by displacements in r²SCAN+rVV10, in cells with 1% less and more volume, with the shape and atoms relaxed", "program": "The DFT code, with our own scripts for the modes and their slopes", "known_error": "In our tests on 14 insulators without moments, half of 62 measured slopes, all under 10 cm⁻¹ per GPa, were met within 0.4, and nine in ten within 1.1."}, "notes": ["A Grüneisen parameter is −d ln ν/d ln V, and a slope is that times the frequency over the bulk modulus, both at zero pressure and 0 K.", "A line whose frequency is imaginary or zero is given no shift.", "Under 50 cm⁻¹ neither a Grüneisen parameter nor a slope counts as a value, since a small error in the forces can change them much.", "In our tests, two codes' Grüneisen parameters differed by up to 0.15 for lines above 170 cm⁻¹, and mostly by up to 0.4 for those from 90 to 150, and none under 90 was compared. For a line near 90 cm⁻¹ that pressure softens fast, they were −5.9 and −4.4.", "Polar modes are taken at their transverse frequencies.", "A negative frequency is an imaginary one."], "caution": "Some of these results are doubtful; see the notes after them.", "values": {"highest_mode_slope_cm-1_per_GPa": null, "highest_mode_gruneisen_parameter": null, "least_gruneisen_parameter_of_modes_from_50_cm-1": null, "modes": [{"frequency_cm-1": -26, "symmetry": "Eg", "allowed_in": "Raman", "gruneisen_parameter": null, "slope_cm-1_per_GPa": null, "kinetic_energy_and_motion": "Ba 97%"}, {"frequency_cm-1": 44, "symmetry": "Eu", "allowed_in": "infrared", "gruneisen_parameter": null, "slope_cm-1_per_GPa": null, "kinetic_energy_and_motion": "Ba 92%"}, {"frequency_cm-1": 56, "symmetry": "B1u", "allowed_in": "neither Raman nor infrared", "gruneisen_parameter": null, "slope_cm-1_per_GPa": null, "kinetic_energy_and_motion": "Ba 100%"}, {"frequency_cm-1": 58, "symmetry": "A1g", "allowed_in": "Raman", "gruneisen_parameter": null, "slope_cm-1_per_GPa": null, "kinetic_energy_and_motion": "Ba 100%"}, {"frequency_cm-1": 70, "symmetry": "A2g", "allowed_in": "neither Raman nor infrared", "gruneisen_parameter": null, "slope_cm-1_per_GPa": null, "kinetic_energy_and_motion": "Ba 100%"}, {"frequency_cm-1": 71, "symmetry": "B1g", "allowed_in": "Raman", "gruneisen_parameter": null, "slope_cm-1_per_GPa": null, "kinetic_energy_and_motion": "Ba 100%"}, {"frequency_cm-1": 83, "symmetry": "Eu", "allowed_in": "infrared", "gruneisen_parameter": null, "slope_cm-1_per_GPa": null, "kinetic_energy_and_motion": "Ge 77%, Ba 22%"}, {"frequency_cm-1": 87, "symmetry": "Eg", "allowed_in": "Raman", "gruneisen_parameter": null, "slope_cm-1_per_GPa": null, "kinetic_energy_and_motion": "Ge 92%"}, {"frequency_cm-1": 90, "symmetry": "A2u", "allowed_in": "infrared", "gruneisen_parameter": null, "slope_cm-1_per_GPa": null, "kinetic_energy_and_motion": "Ge 85%"}, {"frequency_cm-1": 97, "symmetry": "B2g", "allowed_in": "Raman", "gruneisen_parameter": null, "slope_cm-1_per_GPa": null, "kinetic_energy_and_motion": "Ge 56%, Ba 44%"}, {"frequency_cm-1": 99, "symmetry": "Eg", "allowed_in": "Raman", "gruneisen_parameter": null, "slope_cm-1_per_GPa": null, "kinetic_energy_and_motion": "Ba 95%"}, {"frequency_cm-1": 115, "symmetry": "Eu", "allowed_in": "infrared", "gruneisen_parameter": null, "slope_cm-1_per_GPa": null, "kinetic_energy_and_motion": "Ba 99%"}, {"frequency_cm-1": 116, "symmetry": "A2u", "allowed_in": "infrared", "gruneisen_parameter": null, "slope_cm-1_per_GPa": null, "kinetic_energy_and_motion": "Ba 99%"}, {"frequency_cm-1": 121, "symmetry": "B2g", "allowed_in": "Raman", "gruneisen_parameter": null, "slope_cm-1_per_GPa": null, "kinetic_energy_and_motion": "Ba 56%, Ge 44%"}, {"frequency_cm-1": 163, "symmetry": "A2g", "allowed_in": "neither Raman nor infrared", "gruneisen_parameter": null, "slope_cm-1_per_GPa": null, "kinetic_energy_and_motion": "Ba 100%"}, {"frequency_cm-1": 188, "symmetry": "Eu", "allowed_in": "infrared", "gruneisen_parameter": null, "slope_cm-1_per_GPa": null, "kinetic_energy_and_motion": "O 96%; stretches Ba–O"}, {"frequency_cm-1": 200, "symmetry": "A2u", "allowed_in": "infrared", "gruneisen_parameter": null, "slope_cm-1_per_GPa": null, "kinetic_energy_and_motion": "O 96%; stretches Ba–O"}, {"frequency_cm-1": 297, "symmetry": "Eu", "allowed_in": "infrared", "gruneisen_parameter": null, "slope_cm-1_per_GPa": null, "kinetic_energy_and_motion": "O 100%; stretches Ba–O"}, {"frequency_cm-1": 321, "symmetry": "A1u", "allowed_in": "neither Raman nor infrared", "gruneisen_parameter": null, "slope_cm-1_per_GPa": null, "kinetic_energy_and_motion": "O 100%; stretches Ba–O"}], "bulk_modulus_GPa": 43, "percent_change_of_axes_for_1_percent_of_volume": {"a": 0.37, "c": 0.26}}, "structure": {"cell": {"a": 7.524, "c": 10.747}, "sites": [["Ba", "4a", 0, 0, 0.25], ["Ba", "8h", 0.1987, 0.6987, 0], ["Ge", "4b", 0, 0.5, 0.25], ["O", "4c", 0, 0, 0]], "relaxed_in": "r²SCAN+rVV10", "starting_structure": "a calculated one from the Open Quantum Materials Database"}, "ground_state": {"method": "r²SCAN+rVV10", "program": "dft", "energy_above_hull_meV_per_atom": 9, "magnetic_order": "none"}, "notes_on_the_results": {"notes": ["An imaginary frequency means that in r²SCAN+rVV10 the crystal would distort along that vibration. Moving the atoms along the vibration at 26i cm⁻¹ would lower the space group to C2/c or C2/m, or further, depending on how its components are combined.", "No shift counts as a value, since the structure is unstable as calculated.", "Its harmonic spectrum, by frozen waves, has a mode of 26i cm⁻¹ at Γ, so the crystal may distort at 0 K, and all of this is for the undistorted structure.", "The remaining notes are on the crystal's structure and ground state.", "The crystal lies 9 meV per atom above another structure of this formula, one from the Materials Project in space group Pnma.", "In r²SCAN+rVV10, a gap as narrow as this crystal's is often half the real one, or less."]}, "run_times": {"this_property": ["r²SCAN+rVV10 relaxation in a fixed cell, 5 runs (10 atoms, 5×5×5 k-mesh): from 5 s (1 step) to 21 s (2 steps) on 16 vCPUs, summing to 55 s.", "r²SCAN+rVV10 finite-difference Γ-point phonons with their ground state, 4 runs (10 atoms): from 91 s (5×5×5 k-mesh) to 5.3 min (8×8×8 k-mesh) on 16 vCPUs, summing to 14 min.", "Together these used 4.0 vCPU-hours."]}}